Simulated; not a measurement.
{"formula": "CaLaPt4In2", "space_group": "P-6m2", "property": "electric field gradients and quadrupole couplings", "method": {"name": "r²SCAN", "program": "dft", "known_error": "These runs use's own PAW data, which differ from the ground state's."}, "notes": ["The gradients are for atoms at rest. Vzz is the tensor's principal value of largest size. A coupling is the size of eQVzz/h, for the isotope's tabulated quadrupole moment Q (Stone, IAEA, INDC(NDS)-0833, 2021). A site's number counts its element's sites in the structure's order.", "Spin–orbit coupling is left out, which can move the gradients at and beside Pt and In. In our tests it moved some heavy elements' by next to nothing, and Bi's in Bi₂Se₃ by over half."], "caution": "Some of these results are doubtful; see the notes after them.", "values": {"sites": {"Ca": {"Vzz_1e21_V_per_m2": -1.78, "asymmetry": 0.0, "isotope": "43Ca", "quadrupole_coupling_size_MHz": 1.76, "highest_NQR_line_MHz": 0.377}, "La": {"Vzz_1e21_V_per_m2": -7.15, "asymmetry": 0.0, "isotope": "139La", "quadrupole_coupling_size_MHz": 35.6, "highest_NQR_line_MHz": 7.63}, "Pt1": {"Vzz_1e21_V_per_m2": -3.74, "asymmetry": 0.0, "Vzz_axis": "along c (towards a neighbouring Ca)"}, "Pt2": {"Vzz_1e21_V_per_m2": -2.13, "asymmetry": 0.0, "Vzz_axis": "along c (towards a neighbouring Pt)"}, "In": {"Vzz_1e21_V_per_m2": 16.7, "asymmetry": 0.0, "isotope": "115In", "quadrupole_coupling_size_MHz": 312, "highest_NQR_line_MHz": 51.9}}}, "structure": {"cell": {"a": 4.601, "c": 9.241}, "sites": [["Ca", "1a", 0, 0, 0], ["La", "1d", "1/3", "2/3", 0.5], ["Pt", "2g", 0, 0, 0.3301], ["Pt", "2h", "1/3", "2/3", 0.1621], ["In", "2i", "2/3", "1/3", 0.2364]], "relaxed_in": "r²SCAN", "starting_structure": "a calculated one from the Open Quantum Materials Database"}, "ground_state": {"method": "r²SCAN", "program": "dft", "energy_above_hull_meV_per_atom": 49, "magnetic_order": "none"}, "notes_on_the_results": {"notes": ["At Pt2, a coarser mesh of k-points changes the gradient by 8%.", "By Löwdin's projections in the DFT code, Pt1's d orbitals hold 9.10 electrons, and dxy + dx²−y² − (dxz + dyz)/2 − dz² is −0.08, with z along the axis of Vzz; Pt2's d orbitals hold 9.15 electrons, and dxy + dx²−y² − (dxz + dyz)/2 − dz² is −0.08, with z along the axis of Vzz. These counts move charge from anions to cations, so they compare only between sites with like neighbours, and to about 0.03 electron. A positive imbalance makes Vzz more positive, but uneven p orbitals, which aren't counted, often outweigh it.", "The gradient at Pt1 and Pt2 is what is left of large parts that cancel.", "At Ca, La and In, a coarser mesh of k-points may change the gradient by up to a quarter, or by 0.04 × 10²¹ V/m² where it is small.", "We haven't compared a gradient at Pt1 and Pt2 with measurement, so the known error doesn't cover it."]}, "run_times": {"this_property": ["r²SCAN single point with electric field gradients (8 atoms, 2,916 k-points): 2.4 min on 4 vCPUs (Intel Xeon).", "r²SCAN single point with electric field gradients on a coarser k-mesh as a check (8 atoms, 1,372 k-points): 74 s on 4 vCPUs (Intel Xeon).", "r²SCAN single point (8 atoms, 726 k-points): 30 s on 4 vCPUs (AMD EPYC).", "Together these used 16 vCPU-minutes."]}}